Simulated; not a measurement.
{"formula": "C14H7F4NO", "space_group": "P-1", "property": "relaxed structure and formation energy", "method": {"name": "r²SCAN+rVV10", "program": "dft", "known_error": "On molecular and organic crystals with hydrogen in our tests, none with a Hubbard U, it put 14 formation energies 0.1 eV per atom below their measured enthalpies, and made volumes 5% too small, on average. Its competing phases and elements may have used any of our builds. Put on one zero, their energies agreed within 0.13 meV per atom in nine of ten, but about one magnetic run in fifty ended in another state."}, "notes": ["The hull is built from a list of measured and predicted phases of these elements, in the same method. Most of those were relaxed by a learned potential and then loosely by DFT, which in a few left the potential's cell as it was.", "The formation energy leaves out zero-point energy, which matters with so much hydrogen.", "The cohesive energy is relative to free atoms, and not to free molecules.", "An organic compound can lie far above the hull and still keep, since its bonds change only over high barriers.", "The groups are judged by their atoms' distances, and leave out bonds to metals.", "A label such as C1 counts that element's sites, in the structure's order.", "The formation energy is relative to graphite, H₂ molecules, O₂ molecules, N₂ molecules and F₂ molecules.", "Our list of phases has no other structure of this formula, so none was compared.", "In a crystal of molecules, the gap in r²SCAN+rVV10 was typically 35 to 45% narrower than by G₀W₀ in our tests."], "values": {"formation_energy_eV_per_atom": -0.329, "energy_above_hull_meV_per_atom": 354, "cohesive_energy_eV_per_atom": 5.35, "band_gap_eV": 2.17, "gap_is_direct": true, "least_direct_gap_eV": 2.17, "density_g_per_cm3": 1.79, "volume_Å3_per_atom": 9.67, "magnetic_order": "none", "covalent_groups_of_non_metals_per_formula_unit": {"C14H7F4NO": 1}, "dimensions_of_bonding": 0, "is_polar": false, "nearest_neighbours_Å": {"C–H": 1.08, "C–F": 1.33, "C–N": 1.33, "C–O": 1.35, "C–C": 1.36}, "neighbours": {"C1": "1 O at 1.35 Å and 2 C at 1.37 and 1.42 Å", "C2 and C3": "3 C at 1.39 to 1.44 Å", "C4, C5, C11 and C12": "1 F at 1.33 to 1.34 Å and 2 C at 1.36 to 1.42 Å", "C6 and C7": "1 N at 1.33 to 1.34 Å and 2 C at 1.42 to 1.44 Å", "C8, C9, C10 and C13": "1 H at 1.08 to 1.09 Å and 2 C at 1.36 to 1.42 Å (C–C–C 119 to 121°)", "C14": "3 H (1 at 1.08 and 2 at 1.09 Å) and 1 O at 1.42 Å", "H1, H2, H3, H4, H5, H6 and H7": "1 C at 1.08 to 1.09 Å", "O": "2 C at 1.35 and 1.42 Å (117° apart)", "N": "2 C at 1.33 and 1.34 Å (118° apart)", "F1, F2, F3 and F4": "1 C at 1.33 to 1.34 Å"}, "lowest_mixture_of_other_formulas": [{"formula": "C", "share_of_atoms": 0.5}, {"formula": "NH4(HF)3F", "space_group": "R3c", "share_of_atoms": 0.444, "formation_energy_eV_per_atom": -1.365, "structure_is_from": "the Materials Project"}, {"formula": "CO2", "space_group": "Pa-3", "share_of_atoms": 0.056, "formation_energy_eV_per_atom": -1.384, "structure_is_from": "the Materials Project"}], "energy_above_that_mixture_meV_per_atom": 354}, "structure": {"cell": {"a": 6.161, "b": 7.117, "c": 12.09, "alpha": 88.11, "beta": 80.51, "gamma": 87.41}, "sites": [["C", "2i", 0.0567, 0.3248, 0.2171], ["C", "2i", 0.0852, 0.2515, 0.4104], ["C", "2i", 0.0995, 0.1816, 0.6051], ["C", "2i", 0.1035, 0.1161, 0.8024], ["C", "2i", 0.1133, 0.8062, 0.1716], ["C", "2i", 0.1239, 0.7443, 0.3694], ["C", "2i", 0.1391, 0.6806, 0.5553], ["C", "2i", 0.1655, 0.6092, 0.7494], ["C", "2i", 0.1808, 0.2571, 0.2952], ["C", "2i", 0.2015, 0.1827, 0.4936], ["C", "2i", 0.2056, 0.1114, 0.6937], ["C", "2i", 0.2234, 0.74, 0.255], ["C", "2i", 0.2605, 0.61, 0.6394], ["C", "2i", 0.3511, 0.283, 0.0662], ["H", "2i", 0.2537, 0.5547, 0.8147], ["H", "2i", 0.3502, 0.2076, 0.2719], ["H", "2i", 0.3775, 0.3097, -0.0238], ["H", "2i", 0.3708, 0.1313, 0.4721], ["H", "2i", 0.3823, 0.1333, 0.0836], ["H", "2i", 0.4271, 0.5535, 0.6132], ["H", "2i", 0.4624, 0.3654, 0.1049], ["O", "2i", 0.1277, 0.3387, 0.1056], ["N", "2i", 0.2382, 0.6783, 0.448], ["F", "2i", 0.203, 0.0464, 0.8855], ["F", "2i", 0.2073, 0.7992, 0.0644], ["F", "2i", 0.4108, 0.0364, 0.6705], ["F", "2i", 0.428, 0.6661, 0.2269]], "relaxed_in": "r²SCAN+rVV10", "before_relaxation": {"source": "a measured one from the Crystallography Open Database", "space_group": "P-1", "cell": {"a": 6.312, "b": 7.366, "c": 12.411, "alpha": 86.69, "beta": 79.87, "gamma": 85.72}, "sites": [["C", "2i", 0.0502, 0.3241, 0.2273], ["C", "2i", 0.0801, 0.2512, 0.4154], ["C", "2i", 0.0953, 0.1803, 0.6055], ["C", "2i", 0.1025, 0.114, 0.7971], ["C", "2i", 0.1122, 0.8071, 0.1765], ["C", "2i", 0.1229, 0.7439, 0.3681], ["C", "2i", 0.1407, 0.6784, 0.549], ["C", "2i", 0.1672, 0.6069, 0.7386], ["C", "2i", 0.1718, 0.2572, 0.3018], ["C", "2i", 0.194, 0.1814, 0.4967], ["C", "2i", 0.1983, 0.1116, 0.6935], ["C", "2i", 0.2171, 0.7426, 0.257], ["C", "2i", 0.2584, 0.6071, 0.6323], ["C", "2i", 0.337, 0.2795, 0.0757], ["H", "2i", 0.2374, 0.5454, 0.807], ["H", "2i", 0.3261, 0.1964, 0.2748], ["H", "2i", 0.3389, 0.3288, 0.0001], ["H", "2i", 0.3448, 0.1208, 0.4747], ["H", "2i", 0.3505, 0.1389, 0.1039], ["H", "2i", 0.408, 0.5459, 0.6102], ["H", "2i", 0.4366, 0.3711, 0.1035], ["O", "2i", 0.1172, 0.34, 0.1172], ["N", "2i", 0.2362, 0.6767, 0.4448], ["F", "2i", 0.2016, 0.047, 0.879], ["F", "2i", 0.2037, 0.8031, 0.0708], ["F", "2i", 0.4025, 0.0355, 0.6683], ["F", "2i", 0.4212, 0.6688, 0.2284]]}}, "measured": ["Measured at 295 K: a = 6.312 Å, b = 7.366 Å, c = 12.411 Å, α = 86.69°, β = 79.87° and γ = 85.72° (Adamson et al., Acta Crystallographica C, 1994; COD 2009773). The relaxed volume is 7.7% smaller. In the measured cell, the relaxed fractional coordinates put every atom but H within 0.15 Å of its measured place, and every H within 0.38 Å. A measured place of H is often rough, above all where it was found with X-rays, which hardly see H and put it too near the atom that it is bonded to."], "notes_on_the_results": {"notes": ["DFT reaches this structure both by itself and after a learned potential has taken the relaxation's first steps. No distortion of lower symmetry was looked for, except any that an order of spins or orbitals brings, so the crystal may be unstable against one.", "Its volume ends 8% smaller than in the measured structure from which it began. The calculation leaves out thermal and zero-point expansion.", "The strongest bonds, judged by their lengths, form separate C₁₄H₇ONF₄ groups, and the shortest contact between those is H–H at 2.24 Å. Between atoms other than H it is F–F at 2.74 Å.", "No moments survive from a start with parallel spins.", "The band gap is direct, at the zone-boundary point k = (0.5, 0.5, 0). The valence bands are as high at the zone-boundary point k = (0.5, 0.5, 0.5), to within 0.01 eV. Here k is in the reciprocal axes of the conventional cell."]}, "run_times": {"relaxation_and_ground_state": ["The learned potential PET-MAD, first guess at the structure, which DFT may not use (54 atoms): 29 s on 4 vCPUs (Intel Xeon).", "r²SCAN+rVV10 single point, 2 runs (54 atoms, 18 k-points, spin-polarised): 14 to 16 s each on 16 vCPUs (AMD EPYC).", "r²SCAN+rVV10 relaxation, 5 runs (54 atoms): from 10 s (24 k-points, 2 steps) to 34 s (18 k-points, 15 steps) on 16 vCPUs (AMD EPYC), summing to 1.9 min.", "r²SCAN+rVV10 single point with band energies, 2 runs (54 atoms, 24 k-points): 18 s (bands at 61 k-points) and 26 s (bands at 105 k-points) on 16 vCPUs (AMD EPYC).", "Together these used 52 vCPU-minutes."]}}